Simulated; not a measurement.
{"formula": "RbPt2Se3", "space_group": "R-3m", "property": "electronic permittivity and Born charges", "method": {"name": "HSE06 perturbation theory, with the ions held, on the structure from r²SCAN+rVV10", "program": "dft", "known_error": "In our tests of HSE06 on 19 crystals without moments, the electronic permittivity was typically 2% from the measured one, and at worst 35% too low."}, "notes": ["The indices and the reflectance, at normal incidence, hold well below the gap and above the vibrations, and the polarisability is by Clausius and Mossotti's relation. A single permittivity is a mean over directions, and the single index and the reflectance follow from the mean electronic permittivity. The principal indices are listed lowest first, and the birefringence is their spread.", "Tensors have x along a and y in the plane of a and b, and a Born tensor is that of the atom at its site's listed position, with a row for each direction of the field. An element's sites are numbered in the structure's order.", "The structure's stability wasn't tested in HSE06.", "The values leave out spin–orbit coupling.", "The remaining notes are on the crystal's structure and ground state.", "The gap in r²SCAN+rVV10 is typically 20 to 30% too narrow, by our tests.", "With spin–orbit coupling a gap in r²SCAN+rVV10 is usually too narrow, so it needn't be nearer the real one than the gap without."], "caution": "Some of these results are doubtful; see the notes after them.", "structure": {"cell": {"a": 7.387, "c": 19.98}, "sites": [["Rb", "6c", 0, 0, 0.1999], ["Pt", "3a", 0, 0, 0], ["Pt", "9e", 0.5, 0, 0], ["Se", "18h", 0.1626, 0.8374, 0.6038]], "relaxed_in": "r²SCAN+rVV10", "starting_structure": "a calculated one from the Materials Project"}, "values": {"electronic_permittivity": 7.86, "refractive_index": 2.8, "principal_refractive_indices": [2.034, 3.118, 3.118], "birefringence": 1.084, "reflectance_below_the_gap": 0.225, "electronic_polarisability_Å3_per_formula_unit": 26.1, "electronic_permittivity_tensor": [[9.72, 0, 0], [0, 9.72, 0], [0, 0, 4.14]], "born_charges_e": [{"site": "Rb", "mean": 1.36, "tensor": [[1.16, 0, 0], [0, 1.16, 0], [0, 0, 1.75]]}, {"site": "Pt1", "mean": 1.65, "tensor": [[2.63, 0, 0], [0, 2.63, 0], [0, 0, -0.33]]}, {"site": "Pt2", "mean": 0.27, "tensor": [[1.45, 0, 0], [0, -0.32, -0.92], [0, -0.65, -0.33]]}, {"site": "Se", "mean": -0.86, "tensor": [[-1.22, 0.19, -0.04], [0.19, -1.0, 0.02], [0.12, -0.07, -0.36]]}]}, "ground_state": {"method": "r²SCAN+rVV10", "program": "dft", "energy_above_hull_meV_per_atom": 0, "magnetic_order": "none"}, "notes_on_the_results": {"notes": ["The DFT code puts the error of ε∞ from its k-points at 0.12, or 1.5% of its mean, which is within the 5% that we allow.", "Where the gap without exact exchange is narrow or closed, as it is here, HSE06's electronic permittivity can be far off."]}, "run_times": {"this_property": ["HSE06 single point (12 atoms, 3×3×3 k-mesh): 22 s on 16 vCPUs (AMD EPYC).", "HSE06 DFPT permittivity and Born charges with their ground state (12 atoms, 3×3×3 k-mesh, 6×6×6 k-mesh for the field's response in a reduced basis, 2×2×2 k-mesh for the exact exchange in that response): 14 min on 32 vCPUs (AMD EPYC).", "Together these used 7.7 vCPU-hours."]}}